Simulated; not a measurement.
{"formula": "NbMnAs", "space_group": "P-62m", "property": "magnetic moments under pressure", "method": {"name": "r²SCAN, from cells of slightly less and more volume with the shape and atoms relaxed, at 0 K", "program": "dft", "known_error": "In our tests of r²SCAN on three strongly magnetic metals, the net moment's fall with pressure was within 12% of the measured one in two of them, but three times too small in YFe₂, and in 29 crystals whose d ln m/d ln V was 1 or more, another meta-GGA found no magnetic order in half, and typically differed by a factor of two in the rest."}, "notes": ["r²SCAN can give V, Cr or Mn moments that are too large, or that the real metal lacks, and may then make it far too soft. In one test, on ten metals in which a third or more of the atoms were of those elements and had at least 1 μB, three bulk moduli were 24 to 43% below the measured ones, and the rest within 18%.", "The remaining notes are on the crystal's structure and ground state.", "r²SCAN can give a metal moments that are too large, or that the real one lacks, and can choose the wrong order.", "r²SCAN's large moments on Mn made several metals' volumes over 5% too large in our tests."], "caution": "The crystal's structure or ground state is in some doubt; see the notes after the results.", "structure": {"cell": {"a": 6.61, "c": 3.602}, "sites": [["Nb", "3f", 0.4088, 0, 0], ["Mn", "3g", 0.7472, 0, 0.5], ["As", "1a", 0, 0, 0], ["As", "2d", "1/3", "2/3", 0.5]], "relaxed_in": "r²SCAN", "starting_structure": "a calculated one from the Alexandria database"}, "values": {"log_moment_slope_with_log_volume": 1.33, "hydrostatic_bulk_modulus_GPa": 149}, "ground_state": {"method": "r²SCAN", "program": "dft", "energy_above_hull_meV_per_atom": 9, "magnetic_order": "ferrimagnetic", "kind_of_order_is_decided_in_this_method": false}, "notes_on_the_results": {"notes": ["With 2% less and more volume (steps of 0.02 in ln V), and the shape and atoms relaxed, in the same magnetic order, the pressure changes by +3.12 and −2.84 GPa, which is a bulk modulus of 149 GPa. Each 1% of volume changes a by 0.35% and c by 0.30%.", "The integral of the spin density's size, which is 1.24 μB per atom, changes by −2.72% when squeezed and by +2.60% when stretched, so d ln m/d ln V is 1.33. The net moment changes by −0.022 and +0.020 μB per formula unit.", "The remaining notes are on the crystal's structure and ground state.", "Another structure of this formula, one built by analogy with a form of NbNiAs, in space group Pnma, lies 7 meV per atom below the crystal.", "The magnetic order is undecided, since the lowest states are too close to rank with confidence.", "A non-collinear magnetic order, of which none was calculated, is likely to be lower.", "In its magnetic order, a distortion strains the crystal by up to 0.4% and shifts atoms by up to 0.04 Å, which is averaged out in the structure that is given."]}, "run_times": {"this_property": ["r²SCAN relaxation in a fixed cell, 6 runs (9 atoms, 720 k-points, spin-polarised): from 42 s (3 steps) to 99 s (5 steps) on 16 vCPUs (Intel Xeon), summing to 6.4 min."]}}